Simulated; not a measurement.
{"title": "Selective deposition: binding and first reactions of pyridine on bare Cu(111)", "notation": "A star marks what is bound to the surface. py is pyridine.", "series": [{"series": "Selective deposition: pyridine on each surface", "what_changes": "the surface"}, {"series": "Selective deposition: each inhibitor on bare Cu(111)", "what_changes": "the inhibitor"}], "method": {"slab": "The slab was cut from the bulk crystal, with 4 atomic layers. The lowest 2 are held at the bulk's places. For this record DFT relaxed all but the 32 held atoms of the slab's 64 (Cu₆₄), in a periodic cell of 10.07 by 10.07 Å at 120° (0.88 nm²) that is 25 Å high.", "dft": "Plane-wave PAW DFT, with a cutoff of 510 eV (around which the plane waves fade out), a 4×4 mesh of k-points shifted from Γ by 0.5 and 0.5 of a step, Gaussian smearing of 0.2 eV and a dipole correction. Each gas is one molecule in a box, at the same cutoff. Structures were converged on r²SCAN+rVV10's own forces, to 0.03 eV/Å unless a doubt says otherwise, by our optimiser, in which a learned potential only chooses the next point. Each energy is then a single point with a search for lower electronic states, magnetic ones included. The values in optB88-vdW, rev-vdW-DF2 and RPBE are such single points on r²SCAN+rVV10's structures, and not those methods' own minima or saddles. RPBE has no dispersion term, so can put a state that dispersion binds, as it does a large adsorbed molecule, far too high.", "search_for_poses": "Poses of the whole molecule were proposed by the learned potential PET-MAD-S 1.6.0 and another learned potential, from 240 starts and by brief heating. DFT relaxed 6 of the lowest. The bound state is the lowest that stayed whole, of those and of the reactions' own starts, and a lower one may exist.", "search_for_reactions": "The sorts of reaction were chosen by rule, from the molecule's groups and the face's sites. Each was searched with the potential PET-MAD (PET-MAD-S 1.6, learned from r²SCAN without spin), with D3(BJ) added, from many docked starts at a few sites of each kind and from the lowest poses, by climbing from half-made bonds and by driving them. DFT followed the likeliest paths of the likeliest sorts, going by their tops and by how firmly their products are held. A product is its own path's, and a lower one may lie at another site. A saddle has a negative curvature in DFT, and was followed down on both sides. No barrier was searched for between the gas, the bound state and a path's own start. A lower path, or another reaction altogether, may exist.", "warnings": "The optimiser's points go through the program's interface for dynamics, which can warn of a trajectory's energy whenever the search jumps to an unrelated structure. A real change of electronic state at a given structure shows against its single point, and is then listed as a doubt.", "states": "All of these are r²SCAN+rVV10's, unless a key names another method. An atom's number is its place in the cell, and a bonded neighbour is any atom within about 1.3 times the sum of the covalent radii, which at a saddle can be a mere contact. Energies count from the surface before the step, with any arriving gas far away. An imaginary wavenumber is from DFT's curvature along a direction that the optimiser's model gave, so its size is a lower limit. Where a molecule has no bound empty level, its LUMO is a state of its box. A d band's centre is taken from 10 eV below the Fermi level to 5 eV above. The dipole is the whole cell's, and is positive where its positive end is on top. Lists of vibrations hold the other atoms still, and so can give a smaller imaginary one. Positions are those of the molecule and the atoms that hold it, with the vacuum along +z."}, "known_errors": ["This method's transition states missed our check against measurements: r²SCAN+rVV10 put 18 of 19, mostly of small molecules on silicon and metals, lower against the gas than experiments do, and was off by 0.38 eV on average (76% of their mean size, or 3.7 decades in a rate at 250 °C), and rev-vdW-DF2 by 0.30 eV (59%). A second check judged r²SCAN+rVV10's mean errors by pass marks that we fixed beforehand. Its measurements are mostly of small molecules, and its desorptions mostly of weakly bound ones, near 200 K. The 55 free-energy barriers to desorption from metals were 22% off, mostly too high, which passes, but is no better than guessing one value for all (rev-vdW-DF2 was 30% off, mostly too low, and misses). Without Au and Ag r²SCAN+rVV10's error is 32%, which would miss. The 31 on bare oxides and graphite were 18% off, which passes (rev-vdW-DF2 was 29% off, and misses). The 20 prefactors of desorption were 1.5 decades off, mostly too high, which only just passes, but is no better than guessing one value for all. The 16 free-energy barriers to a first reaction on metals were 26% off, mostly too low, which misses (rev-vdW-DF2 was 26% off, mostly too low, and misses). The 14 free-energy barriers to a layer's decomposition on metals were 51% off, mostly too high, which misses, and is no better than guessing one value for all (rev-vdW-DF2 was 50% off, and misses). The worst was four times too high, in a perfect layer that left its fragments no free site, and 3 more layers gave no value. The 10 chances that a precursor reacts at a collision were 4.2 decades off, too high in 8, which misses, and is no better than guessing one value for all (rev-vdW-DF2 was 4.0 decades off, too high in 8, and misses). About half of those references are our estimates from the dose that saturates a face, whereas the calculation is for its best site. The 12 chances that H₂ or CH₄ reacts at a collision with a metal were 1.6 decades off, too high in 12, which passes (rev-vdW-DF2 was 1.0 decades off, too high in 10, and passes). The 43 full layers' densities were 27% off, which misses. On metals the outcome was right for 42 of 43 molecules that react on heating, and 18 of 27 that leave whole, which misses. Another 5 of its slowest cases hadn't ended. No rate was checked for a precursor of Mo, Ru or Hf, on a native oxide, or for any precursor on a layer.", "In r²SCAN+rVV10, 39 bound states moved by 0.02 eV on average (1% of the binding), and by 0.2 eV at most. The tops of 34 fastest reactions moved by 0.11 eV (11% of the barrier): four were lower by 0.1 to 0.5 eV, and three were higher, the worst by 0.8 and 1.2 eV. Once a slower reaction's top fell by 0.5 eV, which made it the fastest. Both searches share their potentials and their rules for sites, so they can miss the same path.", "Outside the rates, energies are electronic ones, extrapolated to no smearing, with no zero-point, thermal or entropy terms and no spin–orbit coupling. They hold for this slab and coverage, and the slab's size wasn't varied for this case.", "The face is one ideal slab, without steps, defects or impurities other than any that its description names, and it carries one such molecule in each cell.", "These are calculated steps on ideal slabs, and no forecast of whether or where a film grows, even where the methods agree. A rule that we built on such steps called 22 of 50 published cases of selective deposition rightly (44%), where always saying “no selectivity” gets 25."], "binding": {"value": {"quantity": "adsorption energy, which is negative where it binds. With its sign turned it's the barrier to desorption, if none lies in the way of adsorption", "eV": {"r²SCAN+rVV10": -0.98, "optB88-vdW": -0.84, "rev-vdW-DF2": -0.78, "RPBE": 0.01}, "agreement": "The slab's 3 methods with dispersion agree on the sign, and span 0.20 eV, or 20% of r²SCAN+rVV10's value."}, "relaxed_poses_above_the_lowest_in_r²SCAN+rVV10_eV": "0.00, 0.00, 0.00, 0.01, 0.01, 0.01. These are the relaxations' own energies, before any search for a lower magnetic state.", "held_by": "1 bond between its N and the face's Cu", "shortest_distances_Å": {"its N to the face's Cu": 2.07}, "states": {"the surface alone": {"bonded_neighbours_Å": {"Cu53": "9 Cu at 2.50 to 2.52"}, "bader_charges_e": {"Cu53": -0.03}, "work_function_eV": 4.93, "d_band_centres_from_the_fermi_level_eV": {"Cu53": -2.64}, "dipole_e_Å": 0.0}, "the free molecule": {"bonded_neighbours_Å": {"C67": "H73 1.09, N68 1.33, C66 1.39", "N68": "C67 1.33, C69 1.33"}, "bader_charges_e": {"C67": 0.58, "N68": -1.24}, "homo_lumo_gap_eV": {"r²SCAN+rVV10": 4.56}}, "the bound molecule": {"bonded_neighbours_Å": {"Cu53": "N68 2.07, 9 Cu at 2.55 to 2.61", "C67": "H73 1.09, N68 1.34, C66 1.38", "N68": "C67 1.34, C69 1.34, Cu53 2.07"}, "bader_charges_e": {"Cu53": 0.18, "C67": 0.54, "N68": -1.29, "sum over the atoms from the gas": 0.04}, "work_function_eV": 3.26, "dipole_e_Å": 0.82}}, "vibrations": {"method": "r²SCAN+rVV10, harmonic, with imaginary wavenumbers written as negative", "moving_atoms": "C5H5N", "zero_point_energy_less_the_reactants_eV": 0.03, "wavenumbers_per_cm": [3194, 3188, 3168, 3103, 3101, 1630, 1602, 1507, 1471, 1378, 1313, 1236, 1173, 1091, 1086, 1055, 1022, 1017, 998, 960, 888, 766, 707, 663, 634, 427, 381, 151, 133, 103, 39, 26, 12]}, "positions_Å": "Cu53 2.51 5.82 12.32; C65 2.54 5.80 17.17; C66 2.53 4.61 16.46; C67 2.52 4.66 15.07; N68 2.52 5.81 14.39; C69 2.53 6.96 15.08; C70 2.54 7.00 16.47; H71 2.55 5.80 18.26; H72 2.53 3.65 16.96; H73 2.51 3.75 14.48; H74 2.53 7.87 14.50; H75 2.55 7.95 16.97"}, "reactions": [{"sort": "scission of one of its C–H bonds", "equation": "pyridine → C₅H₄N* + H*, by C–H scission", "reacting_bonds": {"where_the_path's_search_began": "at a C bonded to one C, one H and one N, with the molecule's H brought to a Cu atom bonded to nine Cu, and its C to a Cu atom bonded to nine Cu", "bonds_to_break": ["C67–H73"], "pairs_that_the_search_drew_together": ["H73–Cu60", "C67–Cu59"]}, "outcome": "One saddle was found on the path.", "values": [{"quantity": "barrier, from the bound molecule to the highest saddle", "eV": {"r²SCAN+rVV10": 1.07, "optB88-vdW": 1.27, "rev-vdW-DF2": 1.16, "RPBE": 1.44}, "agreement": "The slab's 3 methods with dispersion span 0.20 eV, or 19% of r²SCAN+rVV10's value."}, {"quantity": "energy of the highest saddle, from the reactants apart", "eV": {"r²SCAN+rVV10": 0.09, "optB88-vdW": 0.43, "rev-vdW-DF2": 0.39, "RPBE": 1.45}, "agreement": "The slab's 3 methods with dispersion agree on the sign, and span 0.34 eV, about a value near zero. RPBE, without dispersion, has the same sign as r²SCAN+rVV10."}, {"quantity": "reaction energy with all the products on the surface, from the reactants apart", "eV": {"r²SCAN+rVV10": -0.76, "optB88-vdW": -0.32, "rev-vdW-DF2": -0.35, "RPBE": 0.78}, "agreement": "The slab's 3 methods with dispersion agree on the sign, and span 0.44 eV, or 58% of r²SCAN+rVV10's value. RPBE, without dispersion, has the opposite sign to r²SCAN+rVV10."}], "states": [{"state": "the path's start", "is": "a minimum", "energy_eV": -0.98, "lengths_Å": {"C67–H73": 1.09, "H73–Cu60": 2.7, "C67–Cu59": 4.0}, "bonded_neighbours_Å": {"Cu59": "9 Cu at 2.48 to 2.55", "Cu60": "9 Cu at 2.47 to 2.56", "C67": "H73 1.09, N68 1.34, C66 1.38", "H73": "C67 1.09"}, "bader_charges_e": {"Cu59": -0.03, "Cu60": -0.04, "C67": 0.54, "H73": 0.06, "sum over the atoms from the gas": 0.04}, "work_function_eV": 3.26, "dipole_e_Å": 0.82, "other_bonds_since_the_reactants": "Cu64–N68 formed"}, {"state": "the saddle", "is": "a saddle", "energy_eV": 0.09, "lengths_Å": {"C67–H73": 1.57, "H73–Cu60": 1.64, "C67–Cu59": 3.04}, "imaginary_wavenumber_per_cm": 1014, "bonded_neighbours_Å": {"Cu59": "9 Cu at 2.47 to 2.59", "Cu60": "H73 1.64, C67 2.00, 9 Cu at 2.48 to 2.66", "C67": "N68 1.35, C66 1.40, Cu60 2.00", "H73": "Cu60 1.64"}, "bader_charges_e": {"Cu59": 0.01, "Cu60": 0.16, "C67": 0.34, "H73": -0.09, "sum over the atoms from the gas": -0.32}, "work_function_eV": 3.57, "dipole_e_Å": 0.67, "other_bonds_since_the_reactants": "Cu64–N68 formed"}, {"state": "the path's end", "is": "a minimum", "energy_eV": -0.76, "lengths_Å": {"C67–H73": 2.88, "H73–Cu60": 1.77, "C67–Cu59": 2.03}, "bonded_neighbours_Å": {"Cu59": "C67 2.03, 9 Cu at 2.48 to 2.68", "Cu60": "H73 1.77, C67 2.13, 9 Cu at 2.48 to 2.68", "C67": "N68 1.37, C66 1.40, Cu59 2.03, Cu60 2.13", "H73": "Cu57 1.68, Cu61 1.73, Cu60 1.77"}, "bader_charges_e": {"Cu59": 0.13, "Cu60": 0.23, "C67": 0.21, "H73": -0.31, "sum over the atoms from the gas": -0.69}, "work_function_eV": 3.64, "dipole_e_Å": 0.64, "other_bonds_since_the_reactants": "Cu57–H73, Cu60–C67, Cu61–H73 and Cu64–N68 formed"}], "vibrations_at_its_top": {"method": "r²SCAN+rVV10, harmonic, with imaginary wavenumbers written as negative", "moving_atoms": "C5H5N", "zero_point_energy_less_the_reactants_eV": -0.17, "wavenumbers_per_cm": [3194, 3174, 3159, 3153, 1592, 1567, 1459, 1434, 1299, 1282, 1276, 1172, 1118, 1059, 1046, 1005, 1000, 969, 892, 758, 734, 689, 674, 641, 449, 396, 222, 197, 156, 92, 74, 32, -1017]}, "positions_Å": {"the saddle": "Cu59 7.53 1.43 12.11; Cu60 6.22 3.60 12.21; Cu64 8.88 3.63 12.23; C65 6.82 3.13 16.45; C66 6.15 3.43 15.28; C67 6.88 3.62 14.10; N68 8.23 3.56 14.11; C69 8.88 3.27 15.24; C70 8.22 3.05 16.44; H71 6.27 2.97 17.37; H72 5.07 3.51 15.25; H73 6.39 4.85 13.26; H74 9.96 3.21 15.16; H75 8.78 2.83 17.33", "the path's end": "Cu57 5.02 5.81 12.18; Cu59 7.47 1.44 12.19; Cu60 6.25 3.59 12.30; Cu61 7.53 5.85 12.16; Cu64 8.93 3.69 12.20; C65 7.08 2.37 16.28; C66 6.56 2.11 15.02; C67 7.23 2.55 13.87; N68 8.40 3.24 14.04; C69 8.91 3.50 15.25; C70 8.27 3.08 16.40; H71 6.56 2.02 17.17; H72 5.63 1.56 14.90; H73 6.26 5.16 13.11; H74 9.84 4.05 15.27; H75 8.70 3.30 17.37"}}], "rates": {"about": "Rates are by transition-state theory, from each named method's energies on r²SCAN+rVV10's structures, with a value for each temperature. The spread is the range of the methods' logarithms. rev-vdW-DF2 and optB88-vdW are close kin, so their agreement shows little. Gases are ideal, with their translation, rigid rotation, symmetry number and spin. Calculated vibrations are r²SCAN+rVV10's harmonic ones, of the whole molecule and of the surface's light atoms that it engages. A small imaginary one counts as real, and any under 50 cm⁻¹ is raised to that. Every site is taken to cover 0.2 nm², to match the calculated one, to ignore its neighbours and to trap each molecule that strikes it while it's empty. Desorption follows from that by detailed balance. “At once” marks a constant over kT/h, about 10¹³ s⁻¹, where this theory fails and no spread is given. A reaction's rate is how fast an unreacted site is converted for good, if that were its only reaction. A product can fall back until its by-product leaves, or until a further step uses it up, which is assumed to take a second. Only the time that a site spends unreacted is counted, so a rate can exceed that step's. An H atom that splits off an arriving molecule on a metal is assumed not to return. The rate includes the wait for a molecule, so it can't exceed the collisions, and methods that all reach that limit may still differ on the barrier. Tunnelling, other conformers and a weakly bound molecule's free gliding are left out, so the spread isn't the whole error. These are single steps on an ideal face, and not rates of growth.", "celsius": [150, 250, 350, 450], "gas_pressure_Pa": 10, "log10_collisions_with_a_site_per_second": [4.5, 4.4, 4.4, 4.3], "the_whole_molecule": {"vibrations": "calculated", "entropy_of_adsorption_J_per_mol_K_at_250_C_and_1_bar": -158, "desorption": {"log10_prefactor_per_second_at_250_C": 16.4, "arrhenius_activation_energy_eV_at_250_C": {"r²SCAN+rVV10": 0.86, "rev-vdW-DF2": 0.67, "optB88-vdW": 0.73}, "log10_rate_constant_per_second": {"r²SCAN+rVV10": [6.1, 8.1, 9.4, 10.4], "rev-vdW-DF2": [8.5, 10.0, 11.0, 11.7], "optB88-vdW": [7.7, 9.4, 10.5, 11.3], "spread": [2.4, 1.9, 1.6, 1.3]}}, "log10_share_of_sites_taken_if_it_did_not_react": {"r²SCAN+rVV10": [-1.7, -3.7, -5.1, -6.0], "rev-vdW-DF2": [-4.0, -5.6, -6.7, -7.4], "optB88-vdW": [-3.3, -5.0, -6.2, -7.0], "spread": [2.3, 1.9, 1.6, 1.4]}}, "reactions": [{"equation": "pyridine → C₅H₄N* + H*, by C–H scission", "note": "By r²SCAN+rVV10 at 150 °C its H could return within a second, so its rate holds only if that H is carried off.", "vibrations": "calculated", "over_its_transition_state_from_the_bound_molecule": {"log10_prefactor_per_second_at_250_C": 12.6, "arrhenius_activation_energy_eV_at_250_C": {"r²SCAN+rVV10": 0.9, "rev-vdW-DF2": 1.0, "optB88-vdW": 1.1}, "log10_rate_constant_per_second": {"r²SCAN+rVV10": [1.9, 3.9, 5.3, 6.3], "rev-vdW-DF2": [0.8, 3.0, 4.6, 5.7], "optB88-vdW": [-0.5, 2.0, 3.7, 5.0], "spread": [2.4, 1.9, 1.6, 1.3]}}, "log10_reverse_rate_constant_per_second": {"r²SCAN+rVV10": [3.3, 5.2, 6.5, 7.4], "rev-vdW-DF2": [4.6, 6.3, 7.4, 8.2], "optB88-vdW": [4.4, 6.1, 7.3, 8.1], "spread": [1.3, 1.1, 0.9, 0.8]}, "log10_chance_that_a_colliding_molecule_reacts_before_it_leaves": {"r²SCAN+rVV10": [-4.2, -4.2, -4.1, -4.0], "rev-vdW-DF2": [-7.7, -7.0, -6.5, -6.1], "optB88-vdW": [-8.2, -7.4, -6.8, -6.4], "spread": [4.0, 3.2, 2.7, 2.4]}, "log10_rate_per_site_per_second": {"r²SCAN+rVV10": [0.2, 0.2, 0.3, 0.3], "rev-vdW-DF2": [-3.3, -2.6, -2.1, -1.7], "optB88-vdW": [-3.8, -3.0, -2.4, -2.0], "spread": [4.0, 3.2, 2.7, 2.3]}}]}, "run_times": ["placing of the adsorbate's starts, by geometry alone: 2 s on 4 vCPUs (AMD EPYC).", "relaxations with a learned potential, and not DFT, 2 runs (75 atoms): 1 to 37 s each on one shared H100.", "anneals by molecular dynamics, and relaxations with a learned potential, and not DFT, 2 runs (75 atoms): 32 to 56 s each on one shared H100.", "search for poses with the learned potential PET-MAD-S 1.6.0 and D3 (75 atoms): 882 s on 16 vCPUs (Intel Xeon).", "r²SCAN+rVV10 relaxation, with the learned potential PET-MAD choosing the steps, 8 runs (64 to 75 atoms): 83 to 922 s each on 16 vCPUs (AMD EPYC).", "r²SCAN+rVV10 single point, with a search for lower electronic states, 6 runs (64 to 75 atoms): 472 to 738 s each on 16 vCPUs (AMD EPYC).", "r²SCAN+rVV10 relaxation of a molecule in the DFT code, with the learned potential PET-MAD choosing the steps (11 atoms): 20 s on 8 vCPUs (AMD EPYC).", "r²SCAN+rVV10 single point of a molecule in the DFT code, with a search for lower electronic states (11 atoms): 25 s on 8 vCPUs (AMD EPYC).", "search for the step's paths with the learned potential PET-MAD and D3(BJ) (75 atoms): 1,537 s on 16 vCPUs (AMD EPYC).", "r²SCAN+rVV10 search for saddles and their ends in the DFT code, with the learned potential PET-MAD choosing the steps (75 atoms): 2,013 s on 16 vCPUs (AMD EPYC).", "rev-vdW-DF2 single point of a molecule in the DFT code, with a search for lower electronic states (11 atoms): 17 s on 8 vCPUs (AMD EPYC).", "optB88-vdW single point of a molecule in the DFT code, with a search for lower electronic states (11 atoms): 18 s on 8 vCPUs (AMD EPYC).", "RPBE single point of a molecule in the DFT code, with a search for lower electronic states (11 atoms): 9 s on 8 vCPUs (AMD EPYC).", "rev-vdW-DF2 single point, with a search for lower electronic states, 2 runs (64 to 75 atoms): 218 to 239 s each on 16 vCPUs (AMD EPYC).", "optB88-vdW single point, with a search for lower electronic states, 2 runs (64 to 75 atoms): 267 to 281 s each on 16 vCPUs (AMD EPYC).", "RPBE single point, with a search for lower electronic states, 2 runs (64 to 75 atoms): 198 to 286 s each on 16 vCPUs (AMD EPYC).", "rev-vdW-DF2 single points on 3 structures in the DFT code, with a search for lower electronic states (75 atoms): 922 s on 16 vCPUs (AMD EPYC).", "optB88-vdW single points on 3 structures in the DFT code, with a search for lower electronic states (75 atoms): 1,130 s on 16 vCPUs (AMD EPYC).", "RPBE single points on 3 structures in the DFT code, with a search for lower electronic states (75 atoms): 814 s on 16 vCPUs (AMD EPYC).", "r²SCAN+rVV10 force constants by finite differences in the DFT code, 3 runs (75 atoms): 2,987 to 3,370 s each on 16 vCPUs (AMD EPYC).", "r²SCAN+rVV10 force constants by finite differences in the DFT code (11 atoms): 216 s on 8 vCPUs (AMD EPYC)."]}